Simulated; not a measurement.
{"formula": "CuHAsO4·H2O", "space_group": "P-1", "property": "a calculation that gave no result", "of": {"calculation": "magnetocrystalline anisotropy", "settings": {"functional": "r2SCAN", "self-consistent": false}}, "method": {"name": "magnetocrystalline anisotropy, for the crystal as relaxed in r²SCAN+U+rVV10 (U = 3 eV on Cu)", "program": "dft"}, "notes": ["The remaining notes are on the crystal's structure and ground state.", "In our tests on ten oxides and oxychlorides of divalent Cu, the gap in r²SCAN with a U missed measured ones by 0.4 eV on average, and was from 1.0 too narrow to 0.4 too wide.", "r²SCAN+U+rVV10 can choose the wrong magnetic order, or give one to a crystal that really has none."], "structure": {"cell": {"a": 6.419, "b": 8.012, "c": 15.508, "alpha": 86.88, "beta": 83.44, "gamma": 84.47}, "sites": [["Cu", "2i", 0.1123, 0.1451, 0.0482], ["Cu", "2i", 0.1472, 0.0872, 0.4327], ["Cu", "2i", 0.3616, 0.3636, 0.5436], ["Cu", "2i", 0.3881, 0.4079, 0.9385], ["H", "2i", 0.0609, 0.1627, 0.2785], ["H", "2i", 0.0954, 0.9024, 0.1684], ["H", "2i", 0.1124, 0.6303, 0.2413], ["H", "2i", 0.1494, 0.3168, 0.319], ["H", "2i", 0.1554, 0.5036, 0.6857], ["H", "2i", 0.2086, 0.658, 0.8533], ["H", "2i", 0.2753, 1.015, 0.1782], ["H", "2i", 0.3477, 0.9187, 0.7491], ["H", "2i", 0.367, 0.8267, 0.3561], ["H", "2i", 0.3321, 0.6205, 0.6907], ["H", "2i", 0.3919, 0.3808, 0.7738], ["H", "2i", 0.4316, 0.1969, 0.8205], ["As", "2i", 0.0852, 0.5579, 0.1032], ["As", "2i", 0.1413, 0.6377, 0.4109], ["As", "2i", 0.3516, 0.971, 0.6043], ["As", "2i", 0.3945, 0.8542, 0.9064], ["O", "2i", 0.0233, 0.3724, 0.1461], ["O", "2i", 0.0791, 0.3226, 0.5215], ["O", "2i", 0.0993, 0.344, 0.9571], ["O", "2i", 0.0804, 0.6941, 0.1859], ["O", "2i", 0.11, 0.5177, 0.3297], ["O", "2i", 0.1283, 0.0201, 0.1639], ["O", "2i", 0.1596, 0.1924, 0.3171], ["O", "2i", 0.1523, 0.9527, 0.5438], ["O", "2i", 0.1666, 0.9136, 0.9656], ["O", "2i", 0.2091, 0.8272, 0.3605], ["O", "2i", 0.2728, 0.8714, 0.7019], ["O", "2i", 0.3089, 0.5038, 0.684], ["O", "2i", 0.3226, 0.5527, 0.0428], ["O", "2i", 0.3457, 0.5716, 0.4686], ["O", "2i", 0.3641, 0.667, 0.8595], ["O", "2i", 0.3916, 0.1687, 0.6269], ["O", "2i", 0.4099, 0.1795, 0.03], ["O", "2i", 0.4327, 0.1403, 0.4413], ["O", "2i", 0.4525, 0.3174, 0.8228], ["O", "2i", 0.4551, 0.9871, 0.8215]], "relaxed_in": "r²SCAN+U+rVV10 (U = 3 eV on Cu)", "starting_structure": "a measured one from the Crystallography Open Database"}, "ground_state": {"method": "r²SCAN+U+rVV10", "program": "dft", "energy_above_hull_meV_per_atom": 0, "magnetic_order": "antiferromagnetic"}, "notes_on_the_results": {"notes": ["The anisotropy is not settled, since second variation couldn't be solved, and self-consistent runs alone aren't made for an order of so low a symmetry. The finest k-mesh has 8 points, with a smearing of 0.05 eV."]}, "run_times": {"this_calculation": ["r²SCAN single point with force-theorem magnetic anisotropy, stopped by an error (160 atoms, 8 k-points, spin-polarised): 30 min on 16 vCPUs (Intel Xeon).", "r²SCAN single point (160 atoms, 8 k-points, spin-polarised): 9.4 min on 16 vCPUs (Intel Xeon).", "pymatgen, Ewald sums of magnetic dipoles: 2 s on 4 vCPUs (AMD EPYC).", "Together these used 11 vCPU-hours."]}}